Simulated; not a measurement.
{"formula": "AgMnCr4S8", "space_group": "F-43m", "property": "electric field gradients and quadrupole couplings", "method": {"name": "r²SCAN", "program": "dft", "known_error": "In our tests on 74 crystals, none a known magnet or with a U, 83 quadrupole couplings lay typically 10% from the measured ones, but small ones can be far off, and in four salts with nearly degenerate d orbitals Fe's Mössbauer splittings were mostly 1.6 to 3 times too large."}, "notes": ["The gradients are for atoms at rest. Vzz is the tensor's principal value of largest size. A coupling is the size of eQVzz/h, for the isotope's tabulated quadrupole moment Q (Stone, IAEA, INDC(NDS)-0833, 2021). A site's number counts its element's sites in the structure's order.", "The gradients are those of the magnetic state, whose order, uneven filling of the orbitals or slight distortion can give a site a gradient or an asymmetry that the structure's symmetry forbids. Where it makes a site's atoms differ, the largest is given. An NQR line leaves out the hyperfine field of that order, which would split it.", "The remaining notes are on the crystal's structure and ground state.", "Without a U, r²SCAN can turn an insulating sulfide or selenide with moments into a metal, as r²SCAN did GaV₄S₈ in our tests, though most such metals had no gap in HSE06 either.", "r²SCAN can give a metal moments that are too large, or that the real one lacks, and can choose the wrong order."], "caution": "Some of these results are doubtful; see the notes after them.", "structure": {"cell": {"a": 10.129}, "sites": [["Ag", "4a", 0, 0, 0], ["Mn", "4c", 0.25, 0.25, 0.25], ["Cr", "16e", 0.6267, 0.6267, 0.6267], ["S", "16e", 0.3855, 0.3855, 0.3855], ["S", "16e", 0.8611, 0.8611, 0.8611]], "relaxed_in": "r²SCAN", "starting_structure": "a calculated one, made by putting other elements into a structure from the Materials Project or the Crystallography Open Database and relaxing it with the learned potential PET-OMat"}, "values": {"sites": {"Ag": {"Vzz_1e21_V_per_m2": 0.0}, "Mn": {"Vzz_1e21_V_per_m2": 0.0}, "Cr": {"Vzz_1e21_V_per_m2": -1.03, "asymmetry": 0.0, "isotope": "53Cr", "quadrupole_coupling_size_MHz": 3.74, "highest_NQR_line_MHz": 1.87}, "S1": {"Vzz_1e21_V_per_m2": 1.2, "asymmetry": 0.0, "Vzz_axis": "along ⟨111⟩ (towards a neighbouring Mn)", "isotope": "33S", "quadrupole_coupling_size_MHz": 2.01, "highest_NQR_line_MHz": 1.01}, "S2": {"Vzz_1e21_V_per_m2": 1.24, "asymmetry": 0.0, "Vzz_axis": "along ⟨111⟩ (towards a neighbouring Ag)", "isotope": "33S", "quadrupole_coupling_size_MHz": 2.07, "highest_NQR_line_MHz": 1.04}}}, "ground_state": {"method": "r²SCAN", "program": "dft", "energy_above_hull_meV_per_atom": 0, "magnetic_order": "ferromagnetic"}, "notes_on_the_results": {"notes": ["By Löwdin's projections, S1's p orbital along the axis of Vzz holds 1.60 electrons, and the two across it 1.61 each on average; S2's p orbital along the axis of Vzz holds 1.58 electrons, and the two across it 1.57 each on average. These counts move charge from anions to cations, so they compare only between sites with like neighbours, and to about 0.03 electron. In our tests an imbalance of under 0.2 electron followed the gradient poorly.", "At Cr, a coarser mesh of k-points may change the gradient by up to a quarter, or by 0.04 × 10²¹ V/m² where it is small.", "The remaining notes are on the crystal's structure and ground state.", "The Mn ions lie on a symmetry axis and, by a rough count from the net moment, may have their d level partly filled, and no run started from a Jahn–Teller distortion that alternates from ion to ion. So r²SCAN could have missed a gap that needs such a distortion, or an order of the orbitals or charges.", "The ground state's Fermi level lies about 0.3 eV below a gap of about 1.1 eV, with 1 hole between them for every 14 atoms."]}, "run_times": {"this_property": ["r²SCAN single point with electric field gradients (14 atoms, 9×9×9 k-mesh, spin-polarised): 27 s on 16 vCPUs (AMD EPYC).", "r²SCAN single point with electric field gradients (14 atoms, 7×7×7 k-mesh, spin-polarised): 62 s on 4 vCPUs (AMD EPYC).", "r²SCAN single point (14 atoms, 7×7×7 k-mesh, spin-polarised): 83 s on 4 vCPUs (AMD EPYC).", "Together these used 17 vCPU-minutes."]}}